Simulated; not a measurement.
{"about": "The threshold displacement energy is the least kinetic energy that one atom of a crystal has to be given for a defect to be left behind. It decides which ions and electrons damage the crystal in plasma etching, ion implantation and electron microscopy, and it depends strongly on the direction of the kick.", "case": "P, bonded to 4 Ga, in GaP (zinc blende structure), kicked in one direction (about 3° off [1 1 1], 68° from pointing at a bonded neighbour)", "series": ["Displacing P, bonded to 4 Ga, in GaP (zinc blende structure), as the kick's direction (indexed in cubic axes) changes", "Displacing an atom X, bonded to 4 A, in crystals AX of the zinc blende structure, with the kick's direction fixed (about 3° off [1 1 1], 68° from pointing at a bonded neighbour), as the crystal changes"], "method": "Born–Oppenheimer molecular dynamics in r²SCAN, in VASP (plane waves to 300 eV, the PAW files Ga, P, one mean-value k-point, no spin, and Gaussian smearing of 0.1 eV), in a cell of 144 atoms at the lattice constants of r²SCAN. One atom of the relaxed crystal is given the kick, and our own velocity Verlet integrator moves the atoms on VASP's forces. Friction on the half of the atoms that lie farthest from the kick stands in for the rest of the crystal. A trajectory ends once every atom is back on a site of its own element, though not necessarily its first one, or once the damage has stopped changing. What is left is then relaxed, and counts as damage if an atom is still out of place and the cell lies over 0.5 eV above the perfect one. The kick is raised in strides of 20%, or more while no atom gets far, and the first stride that leaves damage is halved. Where an atom first went over 1.8 bonds and came back, at under two thirds of the threshold, the kicks 9.5% on either side are tried too. In this direction the damage was watched three times as long as in others, since that of one kick had healed, or seemed to change, after the usual time.", "limits": "The nuclei are classical and start at rest, with no thermal or zero-point motion, which would blur the threshold. The electrons stay in their lowest state without spin, so excited states and doping play no part. The cell as a whole is neutral, though a vacancy and an interstitial in it can take opposite charges. Damage counts as lasting if it's still there at the end, however small the barrier to its healing, so much of it may not survive at room temperature. A stronger kick doesn't always leave more damage, and a narrow window of damage can be missed between the kicks that were tried, or below them.", "tests_of_the_method": "The cell's size, the friction and the rules for ending a trajectory were tested without DFT, on 180 thresholds in eight classical models of Si, diamond, SiC, GaN, CdTe, quartz and MgO, against longer runs in cells of about 4,000 atoms with no friction, and with the damage relaxed in both. Of the thresholds for any damage, 60% were the same and 86% within 20%, but 8% differed by over a factor of 1.5, and those for a vacancy and an interstitial did about as well. In the same models a search in steps of 9.5% found a lower window of damage in a tenth of the cases, a median 30% lower. The PAW files' errors at short range are from two free atoms' energy in r²SCAN, in VASP at 400 eV, less that with all electrons, in PySCF. Of 24 relaxed vacancy–interstitial pairs that were drawn at random (in Al2O3, AlN, GaAs, Ge, MgO, Si3N4, SiC, SiGe, SiO2), and run for 0.5 ps at about 250 K, 24 lasted. ", "lab_check": "In tetrahedral semiconductors this method passed its check against measurements. It sets r²SCAN's least threshold for a vacancy and an interstitial, over 10 to 16 directions, against one study's least threshold for each atom, as measured by irradiation with electrons: Si in Si, 10.4 against 12.9 eV (−19%, Loferski and Rappaport, Phys. Rev. 111, 432 (1958)); Ge in Ge, 9.52 against 14.5 eV (−34%, Loferski and Rappaport, Phys. Rev. 111, 432 (1958)); C in diamond, 31.1 against 35 eV (−11%, Phys. Rev. B 14, 3690 (1976)); C in SiC (3C), 18 against 21 eV (−14%, Limoge, C. R. Physique 9, 370 (2008)); As in GaAs, 10.4 against 10 eV (+4%, Barry et al., IEEE Trans. Nucl. Sci. 37, 1726 (1990)); P in InP, 10.4 against 8 eV (+30%, Massarani and Bourgoin, Phys. Rev. B 34, 2470 (1986)); Ga in GaN, 23.7 against 19 eV (+25%, IEEE Trans. Nucl. Sci. (2002)). The median error is 19%, against a pass mark of 25%. Of the 13 pairs whose measured values differ by a factor of 1.5 or more, 11 are in the right order, against a mark of 80%, and the error in their log ratios is 32% of those ratios' size, against a mark of 50%. Our rule for an empty site was changed after InP's first results had been seen. That is 7 of the 14 atoms that were planned, and the rest were left out for their cost and their little use in chips. Indium in InP wasn't among them, as its two measurements disagree (3 to 4 eV, and 6.7), but our 10.4 eV is at least 55% over both, and with 6.7 the pairs' order would just miss its mark. Our damage may be among any element and has to last only a picosecond or less, whereas a measurement is put down to one element, and sees only defects that last far longer.", "crystal_in_r²SCAN": {"name": "GaP (zinc blende structure)", "axes_in_which_directions_are_indexed_Å": {"a": [5.467, 0.0, 0.0], "b": [0.0, 5.467, 0.0], "c": [0.0, 0.0, 5.467]}, "volume_per_atom_Å³": 20.42, "masses_Da": {"Ga": 69.72, "P": 30.97}, "shortest_distance_between_the_supercell's_images_Å": 15.9, "the_struck_atom's_bonds_Å": {"Ga": [2.37, 2.37, 2.37, 2.37]}, "the_struck_atom's_Bader_charge": -0.8, "mean_Bader_charges": {"Ga": 0.8, "P": -0.8}}, "direction": {"name": "about 3° off [1 1 1], 68° from pointing at a bonded neighbour", "unit_vector": [0.613, 0.577, 0.539], "atoms_near_its_line": [{"element": "Ga", "ahead_Å": 0.69, "aside_Å": 2.27}, {"element": "Ga", "ahead_Å": 0.79, "aside_Å": 2.23}, {"element": "Ga", "ahead_Å": 0.89, "aside_Å": 2.19}, {"element": "P", "ahead_Å": 3.15, "aside_Å": 2.24}, {"element": "P", "ahead_Å": 3.25, "aside_Å": 2.09}, {"element": "Ga", "ahead_Å": 3.94, "aside_Å": 2.24}, {"element": "Ga", "ahead_Å": 4.04, "aside_Å": 2.05}]}, "threshold_displacement_energy_in_r²SCAN": {"for_any_lasting_damage": {"eV": 13.7, "between_eV": [13.1, 14.3]}, "for_a_vacancy_and_an_interstitial": {"eV": 13.7, "between_eV": [13.1, 14.3]}, "about": "Each is the middle of the two kicks that it lies between. The second needs an empty site: one that is left over when as many sites as possible are each given an atom of their own, within 0.8 of their shortest bond, or 0.65 for an atom of another element that has a nearer site. The second is usually sought up to three times the first, or 153 eV. The first also counts switched bonds and swapped atoms, if they cost over 0.5 eV. Either counts damage among any of the crystal's elements, and not only the struck one."}, "kicks_tried_in_r²SCAN": [{"kick_eV": 6.91, "outcome": "no damage: the crystal healed", "farthest_move_of_the_struck_atom_Å": 2.09, "most_kinetic_energy_of_another_atom_eV": 1.7, "fs": 139, "steps": 50, "drift_in_energy_as_percent_of_the_kick": -0.3}, {"kick_eV": 8.29, "outcome": "no damage: the crystal healed", "farthest_move_of_the_struck_atom_Å": 2.3, "most_kinetic_energy_of_another_atom_eV": 1.9, "fs": 479, "steps": 163, "drift_in_energy_as_percent_of_the_kick": -0.1}, {"kick_eV": 9.95, "outcome": "no damage: the crystal healed", "farthest_move_of_the_struck_atom_Å": 2.59, "most_kinetic_energy_of_another_atom_eV": 2.5, "fs": 498, "steps": 169, "drift_in_energy_as_percent_of_the_kick": 0.1}, {"kick_eV": 11.9, "outcome": "no damage: the crystal healed, after 2 P atoms had changed places", "farthest_move_of_the_struck_atom_Å": 5.04, "most_kinetic_energy_of_another_atom_eV": 1.7, "fs": 927, "steps": 201, "drift_in_energy_as_percent_of_the_kick": -1.5}, {"kick_eV": 13.1, "outcome": "no damage: the crystal healed, after 2 P atoms had changed places", "farthest_move_of_the_struck_atom_Å": 5.25, "most_kinetic_energy_of_another_atom_eV": 1.4, "fs": 850, "steps": 195, "drift_in_energy_as_percent_of_the_kick": -2.5}, {"kick_eV": 14.3, "outcome": "damage (empty sites: 1 P; atoms between sites or sharing one: 1 Ga and 1 P)", "farthest_move_of_the_struck_atom_Å": 6.91, "most_kinetic_energy_of_another_atom_eV": 0.4, "stored_energy_eV": 7.45, "fs": 1109, "steps": 243, "drift_in_energy_as_percent_of_the_kick": -2.0}], "course_of_the_weakest_damaging_kick_in_r²SCAN": {"kick_eV": 14.3, "columns": ["fs", "the struck atom's distance from its site, Å", "its kinetic energy, eV", "the cell's potential energy, eV"], "rows": [[3.59, 0.34, 13.76, 0.55], [6.03, 0.56, 13.07, 1.23], [8.55, 0.78, 12.35, 1.94], [12.45, 1.12, 11.39, 2.87], [17.91, 1.57, 10.01, 4.18], [25.45, 2.12, 7.18, 6.89], [39.38, 2.88, 3.56, 10.36], [59.22, 3.78, 2.97, 10.34], [86.09, 4.75, 1.51, 11.67], [130.11, 5.52, 1.54, 10.89], [196.35, 6.3, 0.17, 11.32], [290.27, 6.35, 0.01, 10.51], [436.36, 6.91, 0.08, 10.11], [650.28, 6.58, 0.1, 9.63], [978.99, 6.67, 0.1, 8.79]], "highest_potential_energy": {"eV": 12.12, "as_percent_of_the_kick": 85, "fs": 98.0, "the_struck_atom's_distance_from_its_site_Å": 5.03}, "most_kinetic_energy_of_another_atom": {"element": "Ga", "eV": 0.37, "fs": 316.4}, "closest_approaches_Å": {"Ga–Ga": 2.5, "Ga–P": 2.1, "P–P": 1.99}, "error_of_the_PAW_files_for_two_free_atoms_that_close_as_percent_of_the_kick": {"P–P": -0.2}}, "what_it_leaves_in_r²SCAN": {"kick_eV": 14.3, "the_struck_atom_ends": "sharing a site of Ga with an atom of Ga, 6.7 Å from its start", "empty_sites": [{"element": "P", "from_the_struck_atom's_site_Å": 0.0}], "atoms_out_of_place": 2, "those_atoms": [{"atom": "the struck P (number 1)", "moved_Å": 6.71, "nearest_site": "Ga", "from_that_site_Å": 1.41, "from_the_nearest_empty_site_or_its_periodic_image_Å": 6.71, "shares_that_site_with_number": 142, "neighbours_Å": [["P", 2.19], ["P", 2.21], ["Ga", 2.23]]}, {"atom": "another Ga (number 142)", "moved_Å": 0.93, "nearest_site": "Ga", "from_that_site_Å": 0.93, "from_the_nearest_empty_site_or_its_periodic_image_Å": 8.62, "shares_that_site_with_number": 1, "neighbours_Å": [["P", 2.23], ["P", 2.25], ["P", 2.28]]}], "atoms_that_took_a_like_atom's_site": 0, "stored_energy_eV": 7.45, "stored_as_percent_of_the_kick": 52}, "energies_by_method": {"about": "Single points in VASP, without spin, on the r²SCAN structures from the kick of 14.3 eV, each less the perfect cell's energy in the same method. They show how far the methods agree on the energies behind the threshold, and aren't thresholds themselves.", "potential_energy_of_its_highest_frame": {"r²SCAN": {"eV": 12.12}, "PBEsol": {"eV": 10.7, "percent_over_r²SCAN": -11.7}, "RPBE": {"eV": 11.2, "percent_over_r²SCAN": -7.6}, "HSE06": {"eV": 12.44, "percent_over_r²SCAN": 2.6}, "with_other_settings": {"r²SCAN on four k-points": {"eV": 12.01, "percent_over_r²SCAN": -0.9}}, "the_methods_agree_on_its_sign": true}, "energy_stored_in_the_relaxed_damage": {"r²SCAN": {"eV": 7.45}, "PBEsol": {"eV": 6.38, "percent_over_r²SCAN": -14.3}, "RPBE": {"eV": 6.5, "percent_over_r²SCAN": -12.8}, "HSE06": {"eV": 7.51, "percent_over_r²SCAN": 0.8}, "with_other_settings": {"r²SCAN on four k-points": {"eV": 7.44, "percent_over_r²SCAN": -0.1}}, "the_methods_agree_on_its_sign": true}, "spin": "In r²SCAN, a start from parallel moments on the atoms around the damage finds no lower state with spin."}, "projectiles_from_r²SCAN's_threshold_for_any_damage": {"about": "The least energy with which each could hand a free atom of this element 13.7 eV, in one head-on collision. These aren't a real ion's thresholds: it loses energy on its way in and pushes on several atoms at once, but in a compound can hand on more by way of another element's atom.", "ions_eV": {"H": 112.0, "He": 33.8, "B": 17.9, "F": 14.5, "Ar": 13.9, "As": 16.6, "Xe": 22.2}, "electron_keV": 166.0}, "structures": {"about": "Lengths are in Å, positions are Cartesian, and atoms are counted from 0.", "primitive_cell": {"symbols": ["Ga", "P"], "cell": [[0.0, 2.7334, 2.7334], [2.7334, 0.0, 2.7334], [2.7334, 2.7334, 0.0]], "positions": [[5.4668, 5.4668, 5.4668], [1.3667, 1.3667, 1.3667]]}, "struck_atom_of_the_primitive_cell": 1, "supercell_in_primitive_vectors": [[-5, 2, 2], [-2, 5, -1], [2, 1, -5]], "struck_atom_of_the_supercell": {"number": 1, "starts_at": [15.034, -9.567, -1.367]}, "supercell_after_the_kick_of_14.3_eV": {"symbols": ["Ga", "P", "Ga", "P", "Ga", "P", "Ga", "P", "Ga", "P", "Ga", "P", "Ga", "P", "Ga", "P", "Ga", "P", "Ga", "P", "Ga", "P", "Ga", "P", "Ga", "P", "Ga", "P", "Ga", "P", "Ga", "P", "Ga", "P", "Ga", "P", "Ga", "P", "Ga", "P", "Ga", "P", "Ga", "P", "Ga", "P", "Ga", "P", "Ga", "P", "Ga", "P", "Ga", "P", "Ga", "P", "Ga", "P", "Ga", "P", "Ga", "P", "Ga", "P", "Ga", "P", "Ga", "P", "Ga", "P", "Ga", "P", "Ga", "P", "Ga", "P", "Ga", "P", "Ga", "P", "Ga", "P", "Ga", "P", "Ga", "P", "Ga", "P", "Ga", "P", "Ga", "P", "Ga", "P", "Ga", "P", "Ga", "P", "Ga", "P", "Ga", "P", "Ga", "P", "Ga", "P", "Ga", "P", "Ga", "P", "Ga", "P", "Ga", "P", "Ga", "P", "Ga", "P", "Ga", "P", "Ga", "P", "Ga", "P", "Ga", "P", "Ga", "P", "Ga", "P", "Ga", "P", "Ga", "P", "Ga", "P", "Ga", "P", "Ga", "P", "Ga", "P", "Ga", "P"], "cell": [[10.9336, -8.2002, -8.2002], [10.9336, -8.2002, 8.2002], [-10.9336, -8.2002, 8.2002]], "positions": [[19.01, -5.39, 2.84], [20.69, -6.06, -0.51], [19.12, -8.19, 5.44], [14.99, -12.39, 1.36], [19.13, -10.93, 8.22], [15.14, -15.07, 4.01], [21.8, -8.24, 8.24], [17.78, -12.31, 4.07], [19.17, -13.68, 10.94], [15.13, -17.85, 6.81], [13.64, -2.72, -0.01], [9.61, -6.85, -4.08], [13.65, -5.46, 2.72], [9.61, -9.57, -1.37], [16.35, -2.69, 2.77], [12.32, -6.79, -1.39], [13.67, -8.21, 5.46], [9.61, -12.29, 1.36], [16.36, -5.48, 5.48], [12.5, -9.51, 1.18], [13.82, -10.85, 8.2], [9.53, -15.0, 4.14], [16.44, -8.17, 8.21], [12.33, -12.33, 4.09], [19.18, -5.48, 8.21], [15.02, -9.58, 4.08], [13.8, -13.7, 11.02], [9.52, -17.75, 6.87], [16.44, -10.91, 11.01], [12.71, -15.17, 6.65], [19.02, -8.21, 11.07], [15.11, -12.28, 6.82], [13.64, -16.41, 13.67], [9.55, -20.5, 9.55], [10.91, -2.72, 2.76], [6.86, -6.83, -1.36], [8.28, -8.24, 5.45], [4.07, -12.29, 1.34], [10.93, -5.47, 5.45], [6.88, -9.59, 1.35], [13.65, -2.74, 5.48], [9.61, -6.85, 1.36], [8.15, -10.84, 8.31], [4.06, -14.98, 4.11], [10.96, -8.21, 8.22], [6.76, -12.25, 4.02], [13.64, -5.48, 8.21], [9.66, -9.62, 4.09], [16.46, -2.79, 8.2], [12.31, -6.84, 4.09], [11.03, -10.92, 11.06], [6.74, -15.01, 6.84], [13.67, -8.22, 11.0], [9.31, -12.27, 6.84], [16.35, -5.46, 10.9], [12.33, -9.59, 6.86], [10.95, -13.68, 13.68], [6.52, -17.93, 9.39], [14.06, -11.05, 14.07], [9.22, -15.09, 9.64], [5.55, -5.55, 5.46], [1.36, -9.53, 1.31], [8.14, -2.71, 5.48], [4.18, -6.85, 1.38], [10.9, 0.07, 5.55], [6.85, -4.09, 1.41], [5.46, -8.2, 8.19], [1.33, -12.24, 4.06], [8.22, -5.49, 8.17], [4.09, -9.55, 4.09], [10.91, -2.73, 8.18], [6.91, -6.9, 4.09], [8.24, -8.2, 10.95], [4.08, -12.28, 6.83], [10.92, -5.46, 10.93], [6.84, -9.55, 6.83], [13.65, -2.7, 10.91], [9.6, -6.86, 6.83], [8.23, -10.93, 13.69], [4.1, -14.99, 9.54], [11.01, -8.23, 13.67], [6.79, -12.23, 9.62], [13.61, -5.39, 13.62], [9.65, -9.58, 9.63], [11.01, -10.92, 16.4], [6.76, -15.06, 12.31], [5.03, 0.09, 5.83], [1.61, -3.99, 1.49], [8.02, 2.75, 5.37], [4.17, -1.32, 1.42], [2.67, -5.56, 8.24], [-1.45, -9.53, 3.98], [5.05, -2.88, 7.83], [1.36, -6.83, 4.07], [7.95, -0.14, 8.2], [4.19, -4.14, 4.16], [2.72, -8.22, 10.96], [-1.37, -12.28, 6.83], [5.54, -5.48, 10.86], [1.31, -9.56, 6.82], [8.08, -2.73, 10.8], [4.09, -6.85, 6.83], [10.92, 0.05, 10.86], [6.83, -4.14, 6.84], [5.51, -8.2, 13.67], [1.35, -12.27, 9.58], [8.23, -5.47, 13.66], [4.08, -9.56, 9.56], [10.87, -2.69, 13.61], [6.89, -6.87, 9.53], [8.24, -8.2, 16.39], [4.07, -12.3, 12.31], [10.95, -5.45, 16.39], [6.86, -9.57, 12.31], [8.24, -10.94, 19.12], [4.08, -15.05, 15.06], [5.45, 5.49, 5.47], [1.37, 1.35, 1.4], [3.09, 0.09, 7.82], [-1.34, -4.11, 4.12], [5.46, 2.79, 8.23], [1.58, -1.46, 4.3], [-0.01, -5.49, 10.94], [-4.08, -9.55, 6.83], [2.74, -2.73, 10.87], [-1.36, -6.85, 6.83], [5.42, -0.03, 10.87], [1.39, -4.15, 6.86], [2.94, -5.43, 13.52], [-1.45, -9.56, 9.65], [5.51, -2.71, 13.64], [1.32, -6.9, 9.6], [2.92, -8.3, 16.41], [-1.39, -12.28, 12.32], [5.52, -5.46, 16.42], [1.34, -9.55, 12.35], [5.52, -8.24, 19.14], [1.35, -12.31, 15.04], [0.13, -0.04, 10.84], [-4.06, -4.15, 6.82], [0.05, -2.81, 13.71], [-4.09, -6.81, 9.59], [0.93, -5.5, 16.37], [-4.3, -9.48, 12.52]]}}, "run_times": ["r²SCAN relaxation of the crystal's own cell in VASP (2 atoms): 31 s on 16 vCPUs (AMD EPYC).", "r²SCAN relaxation in VASP (144 atoms): 185 s on 32 vCPUs (AMD EPYC).", "a leg of a r²SCAN trajectory in VASP, 14 runs (144 atoms): 655 to 3,648 s each on 32 vCPUs (AMD EPYC, Intel Xeon).", "r²SCAN relaxation after a trajectory, in VASP (144 atoms): 290 s on 32 vCPUs (AMD EPYC).", "single points in VASP (r²SCAN, PBEsol, RPBE), 3 runs (144 atoms): 110 to 179 s each on 32 vCPUs (AMD EPYC, Intel Xeon).", "single point in VASP (r²SCAN), 4 runs (144 atoms): 134 to 269 s each on 32 vCPUs (AMD EPYC, Intel Xeon).", "single points in VASP (r²SCAN, HSE06), 3 runs (144 atoms): 1,065 to 2,054 s each on 32 vCPUs (AMD EPYC, Intel Xeon).", "r²SCAN single point in VASP, with Bader's charges by critic2 (144 atoms): 121 s on 32 vCPUs (AMD EPYC)."]}